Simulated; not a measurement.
{"formula": "Hf6NbBi2", "space_group": "P-62m", "property": "electric field gradients and quadrupole couplings", "method": {"name": "r²SCAN", "program": "dft", "known_error": "In our tests on 74 crystals, 83 quadrupole couplings of various elements lay typically 10% from the measured ones, and within 25% four times in five, though small ones can be far off."}, "notes": ["The gradients are for atoms at rest. Vzz is the tensor's principal value of largest size. A coupling is the size of eQVzz/h, for the isotope's tabulated quadrupole moment Q (Stone, IAEA, INDC(NDS)-0833, 2021, and for Bi arXiv:2503.19488). A site's number counts its element's sites in the structure's order. The gradients are calculated with harder PAW data than usual, which can change the gradients at elements other than Bi by about a tenth.", "Spin–orbit coupling is left out, which can move the gradients at and beside Hf and Bi. In our tests it moved some heavy elements' by next to nothing, and Bi's in Bi₂Se₃ by over half."], "caution": "Some of these results are doubtful; see the notes after them.", "structure": {"cell": {"a": 7.899, "c": 3.763}, "sites": [["Hf", "3f", 0.3869, 0, 0], ["Hf", "3g", 0.7523, 0, 0.5], ["Nb", "1a", 0, 0, 0], ["Bi", "2d", "1/3", "2/3", 0.5]], "relaxed_in": "r²SCAN", "starting_structure": "a calculated one from the Alexandria database"}, "values": {"sites": {"Hf1": {"Vzz_1e21_V_per_m2": -16.3, "asymmetry": 0.66, "isotope": "177Hf", "quadrupole_coupling_size_MHz": 1325, "highest_NQR_line_MHz": 271}, "Hf2": {"Vzz_1e21_V_per_m2": 5.45, "asymmetry": 0.76, "isotope": "177Hf", "quadrupole_coupling_size_MHz": 444, "highest_NQR_line_MHz": 89.3}, "Nb": {"Vzz_1e21_V_per_m2": 5.19, "asymmetry": 0.0, "isotope": "93Nb", "quadrupole_coupling_size_MHz": 40.2, "highest_NQR_line_MHz": 6.7}, "Bi": {"Vzz_1e21_V_per_m2": -1.6, "asymmetry": 0.0, "Vzz_axis": "along c", "isotope": "209Bi", "quadrupole_coupling_size_MHz": 16.3, "highest_NQR_line_MHz": 2.72}}}, "ground_state": {"method": "r²SCAN", "program": "dft", "energy_above_hull_meV_per_atom": 47, "magnetic_order": "none"}, "notes_on_the_results": {"notes": ["By Löwdin's projections, Bi's p orbital along the axis of Vzz holds 1.22 electrons, and the two across it 1.24 each on average. These counts move charge from anions to cations, so they compare only between sites with like neighbours, and to about 0.03 electron. In our tests an imbalance of under 0.2 electron followed the gradient poorly.", "At Hf1, Hf2 and Nb, a coarser mesh of k-points may change the gradient by up to a quarter, or by 0.04 × 10²¹ V/m² where it is small."]}, "run_times": {"this_property": ["r²SCAN single point with electric field gradients (9 atoms, 2,662 k-points, 800 eV cutoff): 4.0 min on 16 vCPUs (Intel Xeon).", "r²SCAN single point with electric field gradients (9 atoms, 1,088 k-points, 800 eV cutoff): 1.9 min on 4 vCPUs (AMD EPYC).", "r²SCAN single point (9 atoms, 637 k-points): 2.0 min on 4 vCPUs (Intel Xeon).", "Together these used 80 vCPU-minutes."]}}